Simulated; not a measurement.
{"title": "Dissociative adsorption, on bare Si(100), with buckled dimers (p(2×2)): InMe₃ dissociates at its bond to Me", "sort": "dissociative adsorption", "process": "Steps of this sort occur in chemical vapour and atomic layer deposition. These molecules and this surface are one of many combinations that were calculated for comparison, and need not be a working process.", "equation": "InMe₃ → InMe₂* + Me*", "notation": "A star marks what is bound to the surface. Me is methyl.", "surface": "bare Si(100), with buckled dimers (p(2×2))", "molecules": ["InMe₃, trimethylindium (TMIn)"], "series": [{"series": "on several surfaces: InMe₃ dissociates at its bond to Me", "what_changes": "the surface", "here": "bare Si(100), with buckled dimers (p(2×2))"}, {"series": "on bare Si(100), with buckled dimers (p(2×2)): MMe₃ dissociates at its bond to Me", "what_changes": "the central atom M", "here": "In"}, {"series": "on bare Si(100), with buckled dimers (p(2×2)): InMe₃ loses one Me after another, the first as it arrives from the gas", "what_changes": "the number of ligands already lost", "here": 0}], "method": {"slab": "The slab was cut from the bulk crystal, with 7 atomic layers and an H-capped back. The lowest 2 layers and their H are held. The cell has r²SCAN+rVV10's own lattice constants. The p(2×2) buckling stands in for the real face's closely related c(4×2). For this record DFT relaxed all but the 32 held atoms of the slab's 72 (Si₅₆H₁₆), in a periodic cell of 10.87 by 10.87 Å at 90° (1.18 nm²) that is 27.5 Å high. Any DFT that went into making the slab beforehand, as for its lattice constants, was done in our DFT code, another plane-wave PAW code.", "dft": "Plane-wave PAW DFT in VASP 6.6.1, with a cutoff of 500 eV, a 2×2 mesh of k-points shifted from Γ by 0.5 and 0.5 of a step, Gaussian smearing of 0.01 eV and a dipole correction. Each gas is one molecule in a box, at the same cutoff. The PAW datasets are VASP's C_GW_new, H_GW, In_d and Si, whose projectors are applied in real space on slabs. Structures were converged on r²SCAN+rVV10's own forces, to 0.03 eV/Å unless a doubt says otherwise, by our optimiser, in which a learned potential only chooses the next point. Each energy is then a single point from a fresh start, with its total moment held at a whole number. Where a closed shell on a slab had orbitals that polarise easily, or a narrow gap, a start with opposed moments was tried too, and a triplet if that won, if the gap was narrow or, in r²SCAN+rVV10, if one atom had filled and empty levels close together. A molecule with a small gap was tried at other total moments. Other methods began from r²SCAN+rVV10's moments, and on a slab kept an open shell's total. The lowest state is given, and that search can miss a lower one. The values in HSE06-D3(BJ), rev-vdW-DF2 and RPBE are such single points on r²SCAN+rVV10's structures, and not those methods' own minima or saddles. RPBE has no dispersion term, so can put a state that dispersion binds, as it does a large adsorbed molecule, far too high. Short launches in RPBE start each run, seed its spins, and print the charges of r²SCAN+rVV10's orbitals, which they then hold still. Their energies and forces, of which VASP can warn, aren't used.", "search": "Paths were searched with the potential PET-MAD (PET-MAD-S 1.6, learned from r²SCAN without spin), with D3(BJ) added. From 8 choices of reacting atoms it relaxed 208 poses with the bonds half made, tried to climb from 41 of them to saddles, and drove the bonds from 20 other starts, and found 16 paths, repeats included. The choices were of these sorts: with the molecule's In brought to a Si atom bonded to three Si, and its C to a Si atom bonded to three Si, across the bond between those; with the molecule's In brought to a Si atom bonded to three Si, and its C to a Si atom bonded to three Si. A second learned potential made 93 further searches for saddles and relaxed 200 poses of the adsorbed gas. One of the lowest paths was then tried in DFT. A lower path, or another reaction altogether, may exist. Any barrier between the gas and the path's start wasn't searched for in DFT.", "zero_point_terms": "They are harmonic, from the vibrations of 19 atoms at and around the reacting bonds, with all the others held. Each is for r²SCAN+rVV10's own states, and needn't suit a method whose value is between others. DFT's are from central differences of 0.03 Å, which soften the turning of an X–H, so that a free H₂'s or HF's reads up to about 200i cm⁻¹. "}, "known_errors": ["This sort of step missed our check against measurements. Against 2 measured activation energies of water's and methanol's sticking on Si(001), with zero-point terms added, r²SCAN+rVV10 was off by 0.45 eV on average (123% of their mean size), and too low in each. On the same structures the error was 0.27 eV (74%) in HSE06-D3(BJ), 0.33 eV (92%) in rev-vdW-DF2, 0.15 eV (40%) in RPBE. An apparent activation energy of sticking is only a rough measure of the saddle's energy from the gas. No precursor was checked. These checks, and any counts of repeated searches, are from calculations in our DFT code, another code. On our DFT code's structures for 81 cases, VASP's barriers and energies differed from that code's by a mean 0.016 eV in r²SCAN+rVV10 (1.4% of their mean size), by 0.009 eV or less in HSE06-D3(BJ) and RPBE (under 1%), and by 0.031 eV in rev-vdW-DF2 (3%). In the 38 quickest of 64 cases that were repeated whole, r²SCAN+rVV10's values differed by a median 0.013 eV (1%). But three of those searches ended with another path or site, and had values up to fourfold, or 1.5 eV, apart.", "In 97 random steps of this kind, searched with one potential, a second search with twice the tries found a path more than 0.1 eV lower, or one with no barrier, in 16, where barriers averaged 0.9 eV. Three slower ones hadn't ended, and neither search can find a mechanism that wasn't among its routes.", "In our DFT code, a finer k-mesh moved barriers and reaction energies by under 0.01 eV on average (under 1%), and by 0.17 eV at most.", "Energies are electronic ones, extrapolated to no smearing, with no zero-point, thermal or entropy terms and no spin–orbit coupling. They hold for this slab and coverage, and the slab's size wasn't varied for this case."], "reacting_bonds": {"site_and_mechanism": "with the molecule's In brought to a Si atom bonded to three Si, and its C to a Si atom bonded to three Si, across the bond between those", "bonds_to_form": ["In73–Si50", "C74–Si53"], "bonds_to_break": ["In73–C74"], "bonds_free_to_break_or_stay": ["Si50–Si53"]}, "outcome": "No barrier was found along this path. DFT followed it downhill to the reacted state. It starts 0.39 eV below the reactants apart, with the gas's nearest atom 3.3 Å from one of the surface's.", "values": [{"quantity": "barrier from the path's start to its end", "definition": "No saddle was found, in r²SCAN+rVV10. The other methods didn't test that.", "eV": {"r²SCAN+rVV10": 0.0}}, {"quantity": "reaction energy", "definition": "The energy of the path's end less that of the reactants apart. It's negative where the step releases energy. The product is the minimum in which this path ends, and may not be the lowest.", "eV": {"r²SCAN+rVV10": -3.14, "HSE06-D3(BJ)": -3.24, "rev-vdW-DF2": -2.89, "RPBE": -2.23}, "agreement": "The slab's 3 methods with dispersion agree on the sign, and span 0.35 eV, or 11% of r²SCAN+rVV10's value. RPBE, without dispersion, has the same sign as r²SCAN+rVV10.", "zero_point_term_to_add_eV": {"r²SCAN+rVV10": 0.08}}, {"quantity": "reaction energy to the lowest product found", "definition": "The same equation's energy, to the lowest product of a separate search over sites and conformers, which a learned potential proposed and DFT relaxed. No path to that product was calculated. This case's series take this value. Its route or site, before it relaxed: with the molecule's In brought to a Si atom bonded to three Si, and its C to a Si atom bonded to three Si, across the bond between those. In it Si49 is bonded to Si41, Si48, Si52 and In73; Si52 is bonded to C74, Si44, Si43 and Si49; In73 is bonded to C78, C82, Si49 and Si50; C74 is bonded to H75, H76, H77 and Si52.", "eV": {"r²SCAN+rVV10": -3.35, "HSE06-D3(BJ)": -3.36, "rev-vdW-DF2": -3.08, "RPBE": -2.2}, "agreement": "The slab's 3 methods with dispersion agree on the sign, and span 0.28 eV, or 8% of r²SCAN+rVV10's value. RPBE, without dispersion, has the same sign as r²SCAN+rVV10."}], "notes": ["HSE06-D3(BJ)'s exact exchange is on VASP's coarser grid (PRECFOCK = Fast). "], "states": {"about": "All of these are r²SCAN+rVV10's, unless a key names another method. An atom's number is its place in the cell, and a bonded neighbour is any atom within about 1.3 times the sum of the covalent radii, which at a saddle can be a mere contact. Energies count from the surface before the step, with any arriving gas far away. A slab's gap and edges are those of the whole thin slab at its k-points, surface states and underside included, so they aren't the material's own. Those points omit Γ, so they can overstate even the slab's gap, and serve only to compare states. Where a molecule has no bound empty level, its LUMO is a state of its box. The dipole is the whole cell's, and is positive where its positive end is on top. Bader's charges are left out where their basins were doubtful, and on a slab with covalent bonds between like atoms, where their signs can mislead. Hirshfeld's are on another scale, and are usually several times smaller. ", "in_order": [{"state": "the surface before the step", "is": "a minimum", "lengths_Å": {"Si50–Si53": 2.34}, "bonded_neighbours_Å": {"Si50": "Si53 2.34, Si42 2.38, Si41 2.38", "Si53": "Si44 2.33, Si45 2.33, Si50 2.34"}, "hirshfeld_charges_e": {"Si50": -0.08, "Si53": 0.1}, "gap_eV": {"r²SCAN+rVV10": 0.44, "HSE06-D3(BJ)": 0.8}, "band_edges_from_the_vacuum_eV": {"r²SCAN+rVV10": {"highest_filled": -5.35, "lowest_empty": -4.9}, "HSE06-D3(BJ)": {"highest_filled": -5.5, "lowest_empty": -4.7}}, "dipole_e_Å": -0.22}, {"state": "the arriving gas", "is": "a molecule of InC₃H₉", "lengths_Å": {"In73–C74": 2.17}, "bonded_neighbours_Å": {"In73": "C74 2.17, C78 2.17, C82 2.17", "C74": "H77 1.09, H76 1.09, H75 1.09, In73 2.17"}, "hirshfeld_charges_e": {"In73": 0.57, "C74": -0.26}, "homo_lumo_gap_eV": {"r²SCAN+rVV10": 4.72, "HSE06-D3(BJ)": 5.37}}, {"state": "the path's start", "is": "no minimum, but the point from which DFT's free relaxation began, as the potential's search placed it", "energy_eV": -0.39, "lengths_Å": {"In73–Si50": 4.12, "C74–Si53": 3.66, "In73–C74": 2.18, "Si50–Si53": 2.35}}, {"state": "the path's end", "is": "a minimum", "energy_eV": -3.14, "lengths_Å": {"In73–Si50": 2.58, "C74–Si53": 1.89, "In73–C74": 3.78, "Si50–Si53": 2.42}, "bonded_neighbours_Å": {"Si50": "Si41 2.35, Si42 2.36, Si53 2.42, In73 2.58", "Si53": "C74 1.89, Si44 2.36, Si45 2.36, Si50 2.42", "In73": "C78 2.16, C82 2.16, Si50 2.58", "C74": "H76 1.09, H75 1.10, H77 1.10, Si53 1.89"}, "hirshfeld_charges_e": {"Si50": -0.06, "Si53": 0.11, "In73": 0.47, "C74": -0.21}, "gap_eV": {"r²SCAN+rVV10": 0.62, "HSE06-D3(BJ)": 0.98}, "dipole_e_Å": 0.16}]}, "structures": {"about": "Positions in Å of the reacting groups and the atoms that hold them, with the vacuum along +z. The slab is periodic in its plane, so two bonded atoms may be printed a cell apart. The minima and saddles are r²SCAN+rVV10's.", "the path's start": "Si41 4.24 6.79 13.78; Si42 6.80 9.35 13.78; Si44 6.66 4.07 13.77; Si45 9.52 6.93 13.76; Si50 5.91 7.69 15.25; Si53 7.48 6.11 14.53; In73 7.30 6.38 18.90; C74 8.79 5.21 17.83; H75 9.41 4.75 18.61; H76 9.46 5.82 17.21; H77 8.37 4.40 17.23; C78 5.48 5.42 19.60; H79 5.25 4.51 19.04; H80 4.63 6.10 19.56; H81 5.64 5.14 20.65; C82 7.85 8.32 19.71; H83 7.85 8.25 20.80; H84 8.85 8.62 19.39; H85 7.13 9.09 19.43", "the path's end": "Si41 4.19 6.75 13.71; Si42 6.84 9.40 13.71; Si44 6.68 4.14 13.75; Si45 9.45 6.91 13.75; Si50 5.97 7.61 14.98; Si53 7.68 5.90 14.95; In73 5.54 8.05 17.49; C74 8.15 5.43 16.71; H75 7.29 5.02 17.25; H76 8.55 6.29 17.26; H77 8.93 4.65 16.70; C78 3.96 6.90 18.41; H79 3.98 5.87 18.02; H80 2.99 7.33 18.15; H81 4.06 6.87 19.49; C82 6.89 9.44 18.45; H83 6.91 9.30 19.53; H84 7.89 9.33 18.04; H85 6.55 10.46 18.23"}, "run_times": ["search for the step's paths with the learned potential PET-MAD and D3(BJ) (85 atoms): 4,696 s on 16 vCPUs (AMD EPYC).", "first guesses at the step's saddles with the learned potential PET-MAD and D3(BJ) (85 atoms): 372 s on 16 vCPUs (AMD EPYC).", "searches for saddles and their ends with a learned potential, and not DFT, 2 runs (85 atoms): 36 to 314 s each on one shared H100.", "relaxations with a learned potential, and not DFT, 2 runs (85 atoms): 30 to 58 s each on one shared H100.", "checks of the proposed structures with the learned potential PET-MAD and D3(BJ), 2 runs (85 atoms): 26 to 52 s each on 8 vCPUs (Intel Xeon).", "r²SCAN+rVV10 relaxation in VASP, with the learned potential PET-MAD choosing the steps, 5 runs (72 to 85 atoms): 462 to 1,366 s each on 32 vCPUs (AMD EPYC, Intel Xeon).", "r²SCAN+rVV10 single point in VASP, after a rough start in RPBE, 7 runs (72 to 85 atoms): 548 to 1,790 s each on 32 vCPUs (AMD EPYC, Intel Xeon).", "r²SCAN+rVV10 relaxation of a molecule in VASP, with the learned potential PET-MAD choosing the steps (13 atoms): 1,842 s on 8 vCPUs (AMD EPYC).", "r²SCAN+rVV10 single point of a molecule in VASP, after a rough start in RPBE (13 atoms): 201 s on 8 vCPUs (AMD EPYC).", "r²SCAN+rVV10 search for saddles and their ends in VASP, with the learned potential PET-MAD choosing the steps (85 atoms): 2,076 s on 32 vCPUs (AMD EPYC).", "search for the lowest product with the learned potential PET-MAD and D3(BJ) (85 atoms): 418 s on 16 vCPUs (AMD EPYC).", "rev-vdW-DF2 single point in VASP, after a rough start in RPBE, 3 runs (72 to 85 atoms): 682 to 1,057 s each on 16 vCPUs (Intel Xeon).", "RPBE single point in VASP, after a rough start in RPBE, 3 runs (72 to 85 atoms): 449 to 684 s each on 16 vCPUs (Intel Xeon).", "HSE06-D3(BJ) single point in VASP, after a rough start in RPBE, 3 runs (72 to 85 atoms): 832 to 1,452 s each on 32 vCPUs (AMD EPYC, Intel Xeon).", "rev-vdW-DF2 single point of a molecule in VASP, after a rough start in RPBE (13 atoms): 94 s on 8 vCPUs (Intel Xeon).", "RPBE single point of a molecule in VASP, after a rough start in RPBE (13 atoms): 39 s on 8 vCPUs (AMD EPYC).", "HSE06-D3(BJ) single point of a molecule in VASP, after a rough start in RPBE (13 atoms): 58 s on 8 vCPUs (Intel Xeon).", "r²SCAN+rVV10 force constants by finite differences in VASP, 2 runs (72 to 85 atoms): 1,862 to 8,800 s each on 32 vCPUs (Intel Xeon).", "r²SCAN+rVV10 force constants by finite differences in VASP (13 atoms): 3,836 s on 8 vCPUs (Intel Xeon)."]}